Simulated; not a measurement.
{"formula": "Y4MgAl3", "space_group": "P4/mmm", "property": "relaxed structure and formation energy", "method": {"name": "r²SCAN", "program": "dft", "known_error": "On alloys and other crystals with few anions or none in our tests, it missed measured formation enthalpies by 0.05 eV per atom and volumes by 1.5% on average. Its competing phases and elements may have used any of our builds. Put on one zero, their energies agreed within 0.13 meV per atom in nine of ten, but about one magnetic run in fifty ended in another state."}, "notes": ["A learned potential took the relaxation's first steps, and DFT finished it. No distortion of lower symmetry was looked for, except any that an order of spins or orbitals brings, so the crystal may be unstable against one.", "The hull is built from a list of measured and predicted phases of these elements, in the same method. Most of those were relaxed by a learned potential and then loosely by DFT, which in a few left the potential's cell as it was.", "In our tests the cohesive energies of 22 transition metals missed by 0.4 eV per atom on average, and a compound carries its elements' errors in proportion.", "The states at the Fermi level are averaged over about 0.1 eV.", "A label such as Al1 counts that element's sites, in the structure's order.", "The formation energy is relative to hcp Y (ferromagnetic in r²SCAN, unlike the real metal; the moments lower that metal by about 40 meV per Y atom), hcp Mg and fcc Al.", "Our list of phases has no other structure of this formula, so none was compared."], "values": {"formation_energy_eV_per_atom": -0.382, "energy_above_hull_meV_per_atom": 17, "cohesive_energy_eV_per_atom": 4.0, "band_gap_eV": 0.0, "states_at_fermi_level_per_eV_per_atom": 0.47, "unenhanced_sommerfeld_coefficient_mJ_per_K2_per_mol_of_atoms": 1.1, "density_g_per_cm3": 3.96, "volume_Å3_per_atom": 24.14, "magnetic_order": "none", "dimensions_of_bonding": 3, "is_polar": false, "nearest_neighbours_Å": {"Y–Al": 3.13, "Y–Mg": 3.17}, "neighbours": {"Y": "6 Al (4 at 3.13 and 2 at 3.17 Å), 2 Mg at 3.17 Å and 6 Y (1 at 3.58, 4 at 3.64 and 1 at 3.71 Å)", "Mg": "8 Y at 3.17 Å", "Al1": "8 Y at 3.13 Å [cube]", "Al2": "8 Y at 3.17 Å", "Al3": "8 Y at 3.13 Å [cube]"}, "shortest_distances_of_other_pairs_Å": {"Mg–Al": 3.64, "Al–Al": 3.64}, "lowest_mixture_of_other_formulas": [{"formula": "Y2MgAl", "space_group": "Fm-3m", "share_of_atoms": 0.5, "formation_energy_eV_per_atom": -0.319, "structure_is_from": "the Materials Project"}, {"formula": "YAl", "space_group": "Pbcm", "share_of_atoms": 0.5, "formation_energy_eV_per_atom": -0.479, "structure_is_by_analogy": true}], "energy_above_that_mixture_meV_per_atom": 17}, "structure": {"cell": {"a": 5.144, "c": 7.298}, "sites": [["Y", "4i", 0, 0.5, 0.2544], ["Mg", "1a", 0, 0, 0], ["Al", "1b", 0, 0, 0.5], ["Al", "1c", 0.5, 0.5, 0], ["Al", "1d", 0.5, 0.5, 0.5]], "relaxed_in": "r²SCAN", "before_relaxation": {"source": "a calculated one from the Alexandria database", "space_group": "P4/mmm", "cell": {"a": 5.16, "c": 7.264}, "sites": [["Y", "4i", 0, 0.5, 0.2544], ["Mg", "1a", 0, 0, 0], ["Al", "1b", 0, 0, 0.5], ["Al", "1c", 0.5, 0.5, 0], ["Al", "1d", 0.5, 0.5, 0.5]]}}, "notes_on_the_results": {"notes": ["The relaxed crystal is itself among the listed phases, one from Alexandria.", "No lower state came from starting with parallel spins."]}, "run_times": {"relaxation_and_ground_state": ["The learned potential PET-MAD, first guess at the structure, which DFT may not use (8 atoms): 11 s on 4 vCPUs (AMD EPYC).", "r²SCAN single point, 5 runs (8 atoms): from 8 s (245 k-points, light settings) to 13 s (490 k-points) on 4 vCPUs (AMD EPYC), summing to 54 s.", "r²SCAN relaxation (8 atoms, 245 k-points, 4 steps): 13 s on 4 vCPUs (AMD EPYC).", "r²SCAN single point with band energies (8 atoms, 256 k-points, bands at 138 k-points): 6 s on 16 vCPUs (AMD EPYC).", "Together these used 6.8 vCPU-minutes."]}}